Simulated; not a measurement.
{"formula": "CoSb2S2O4F12", "space_group": "P-1", "property": "band gap", "method": {"name": "HSE06, without phonons or spin–orbit coupling, but for the values that name the coupling", "program": "dft", "known_error": "In our tests on 44 magnetic insulators of 3d metals, HSE06 missed the measured gap, mostly an edge of absorption, by 0.7 eV on average, and was usually too wide."}, "notes": ["HSE06's band edges were sought on its k-mesh, at points where the ground state's bands lie at or near their edges, and where its own levels pointed to a narrower gap. So a place that symmetry doesn't fix is usually taken from those bands, and is only rough.", "Excitations within a partly filled d shell can absorb light far below this gap.", "That is with the moments along c, and is only an estimate, since a magnet's band edges may be other states in the two methods.", "Coordinates of k are in the reciprocal axes of the conventional cell.", "The remaining notes are on the crystal's structure and ground state.", "r²SCAN+U+rVV10 can choose the wrong magnetic order, or give one to a crystal that really has none."], "caution": "The crystal's structure or ground state is in some doubt; see the notes after the results.", "values": {"band_gap_eV": 4.38, "gap_type": "direct", "valence_top_at": "near k = (0.07, 0.28, −0.08)", "conduction_bottom_at": "near k = (0.07, 0.28, −0.08)", "least_direct_gap_eV": 4.38, "band_gap_with_spin_orbit_eV": 4.37, "sizes_of_the_largest_moments_within_atomic_spheres_μB": {"Co": 2.66}}, "structure": {"cell": {"a": 4.913, "b": 7.674, "c": 8.28, "alpha": 97.99, "beta": 90.69, "gamma": 97.92}, "sites": [["Co", "1a", 0, 0, 0], ["Sb", "2i", 0.4656, 0.7628, 0.2372], ["S", "2i", -0.0266, 0.6781, 0.7018], ["O", "2i", 0.1055, 0.7928, 0.8457], ["O", "2i", 0.2957, 0.2892, 0.3421], ["F", "2i", 0.1957, 0.9133, 0.1896], ["F", "2i", 0.2639, 0.7022, 0.4169], ["F", "2i", 0.2575, 0.5743, 0.0999], ["F", "2i", 0.264, 0.3804, 0.7341], ["F", "2i", 0.3274, 0.0395, 0.6395], ["F", "2i", 0.3522, 0.1632, 0.9553]], "relaxed_in": "r²SCAN+U+rVV10 (U = 2.3 eV on Co)", "starting_structure": "a measured one from the Crystallography Open Database"}, "ground_state": {"method": "r²SCAN+U+rVV10", "program": "dft", "energy_above_hull_meV_per_atom": 20, "band_gap_eV": 3.4, "band_gap_with_spin_orbit_eV": 3.4, "magnetic_order": "ferromagnetic", "kind_of_order_is_decided_in_this_method": false}, "notes_on_the_results": {"notes": ["Both edges belong to the minority spin.", "The valence bands are as high at the zone-boundary point k = (0, 0.5, 0), to within 0.01 eV.", "The gap with spin–orbit coupling is HSE06's, less the 0.01 eV that the coupling takes from the gap in r²SCAN+U+rVV10 on this structure.", "The remaining notes are on the crystal's structure and ground state.", "Its volume ends 7% smaller than in the measured structure from which it began. The calculation leaves out thermal and zero-point expansion.", "The magnetic order is undecided, since the lowest states are too close to rank with confidence."]}, "run_times": {"this_property": ["HSE06 single point with band energies (21 atoms, 20 k-points, bands at 5 k-points, spin-polarised): 3.9 min on 16 vCPUs (AMD EPYC)."]}}